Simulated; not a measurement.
{"material": "amorphous Hf₂La₂O₇ on GaAs", "family": "amorphous insulators on silicon, germanium and other cubic channels", "design": {"channel": "GaAs", "host": "Hf", "guest": "La", "share": 0.5, "nitrogen": 0}, "what": "one cell of amorphous Hf₂La₂O₇", "formula": "Hf18La18O63", "method": "Quenched from the melt with the learned potential PET-MAD, which also gave the vibrations, and relaxed with its cell in r²SCAN (our DFT code). The gap with vibrations is from one snapshot, so its difference from the gap at rest is noisy. A gap is at Γ. It passes over one filled level for every 20 anions, and up to as many empty ones that are spread over fewer than ten atoms. The optical permittivity is from r²SCAN in VASP.", "check_against_measurements": {"summary": "This method failed its check, against internal photoemission from one group on 12 channels and photoemission from seven groups on silicon. Between channels, a change in the insulator's conduction edge over the channel's valence edge was 0.68 eV off (root mean square), where 0.5 was allowed and predicting no change gives 0.70. A change of insulator was 0.69 eV off for electrons, against 0.64, and 0.87 for holes, against 0.92. Without silica, both were about twice as far off as predicting no change. Against internal photoemission, the conduction edges of insulators other than silica lay 0.5 eV too low on silicon, on average, and 0.5 eV too high on germanium. Barriers for holes were 0.7 eV too high on average, and Al₂O₃'s and HfO₂'s on silicon 0.9 to 2.3 eV too high. Nine of the alloy channels weren't compared, SiGe among them. The channel's gap, which the barrier for electrons subtracts, is unchecked, as are the density, the permittivity and the bonds.", "properties": {}}, "caveats": ["By our own rule, a cell is partly crystallised if its cations' strongest Bragg peak is over half a perfect crystal's. Glassy ones have 0.15 to 0.4 of it, and some lie between.", "The hybrid's gaps of these glasses can miss those of real films by about 2 eV either way. Silica's is 9.9 eV against a measured 8.9 (Afanas'ev and Stesmans, 2000)."], "quench_ps": 14.1, "partly_crystallised": false, "density_g_cm3": 7.307, "optical_permittivity_zz": 3.975, "gap_ev": {"r2scan": 4.189, "hse06": 5.258, "dielectric_dependent_pbe0": 6.018, "dielectric_dependent_pbe0_with_vibrations": 5.548}, "cations": {"Hf": {"anions_around": 5.889, "median_bond_angstrom": 2.082}, "La": {"anions_around": 7.222, "median_bond_angstrom": 2.51}}, "largest_force_left_ev_angstrom": 0.033, "structure_from_learned_potential": {"lattice_angstrom": [[11.493, 0.0, 0.0], [0.0, 11.493, 0.0], [0.0, 0.0, 11.493]], "sites_fractional": [["O", 0.358, 0.4041, 0.807], ["La", 0.4788, 0.6499, 0.1024], ["O", 0.9543, 0.388, 0.5464], ["O", 0.0285, 0.5537, 0.1198], ["La", 0.1732, 0.5021, 0.5703], ["La", 0.354, 0.2335, 0.4909], ["O", 0.562, 0.8207, 0.058], ["La", 0.747, 0.2219, 0.4088], ["O", 0.1137, 0.0644, 0.1671], ["O", 0.4599, 0.6419, 0.4915], ["Hf", 0.6083, 0.2997, 0.6717], ["O", 0.796, 0.6432, 0.7054], ["O", 0.6438, 0.0149, 0.9596], ["O", 0.7537, 0.4149, 0.6768], ["O", 0.1269, 0.3787, 0.3723], ["Hf", 0.9085, 0.688, 0.0795], ["Hf", 0.6444, 0.8388, 0.9011], ["Hf", 0.331, 0.7638, 0.4843], ["O", 0.2926, 0.0557, 0.6681], ["Hf", 0.5059, 0.2037, 0.2396], ["O", 0.796, 0.7906, 0.9777], ["O", 0.5825, 0.9254, 0.5412], ["La", 0.2302, 0.9855, 0.2974], ["Hf", 0.9944, 0.1748, 0.1569], ["O", 0.9022, 0.5988, 0.4044], ["O", 0.1594, 0.1059, 0.4626], ["O", 0.5773, 0.3553, 0.511], ["O", 0.7608, 0.4127, 0.3468], ["O", 0.8606, 0.0917, 0.0889], ["La", 0.7238, 0.2068, 0.0011], ["La", 0.7981, 0.9659, 0.5662], ["O", 0.8767, 0.3145, 0.8916], ["Hf", 0.9757, 0.423, 0.9914], ["O", 0.4433, 0.8902, 0.855], ["O", 0.681, 0.2438, 0.2123], ["O", 0.8357, 0.3746, 0.1045], ["O", 0.6344, 0.8139, 0.2963], ["O", 0.9806, 0.8838, 0.6233], ["O", 0.2464, 0.6202, 0.7421], ["La", 0.9519, 0.4498, 0.2804], ["La", 0.9735, 0.7381, 0.7765], ["Hf", 0.5617, 0.9567, 0.3717], ["Hf", 0.1936, 0.7463, 0.1182], ["O", 0.5868, 0.4673, 0.0355], ["O", 0.11, 0.4311, 0.8696], ["O", 0.339, 0.4392, 0.0309], ["La", 0.6129, 0.7274, 0.6213], ["O", 0.0726, 0.316, 0.0952], ["Hf", 0.5253, 0.495, 0.4191], ["La", 0.2299, 0.2216, 0.78], ["O", 0.0536, 0.7578, 0.0063], ["O", 0.2986, 0.8793, 0.1105], ["O", 0.9504, 0.2314, 0.3142], ["O", 0.004, 0.6198, 0.6167], ["O", 0.9138, 0.1485, 0.5271], ["O", 0.3916, 0.8051, 0.6454], ["O", 0.3562, 0.4324, 0.4389], ["La", 0.712, 0.5231, 0.8611], ["Hf", 0.6795, 0.4333, 0.1911], ["O", 0.1678, 0.8635, 0.7679], ["O", 0.6881, 0.8905, 0.7387], ["O", 0.709, 0.1645, 0.6569], ["Hf", 0.2578, 0.517, 0.8873], ["O", 0.5864, 0.6805, 0.8379], ["O", 0.1246, 0.8092, 0.2617], ["O", 0.2008, 0.6529, 0.4513], ["O", 0.1905, 0.8793, 0.4977], ["Hf", 0.1359, 0.9834, 0.6331], ["La", 0.4349, 0.0068, 0.0248], ["O", 0.7343, 0.02, 0.364], ["O", 0.6843, 0.5825, 0.4904], ["O", 0.1784, 0.2992, 0.5954], ["O", 0.5063, 0.3848, 0.2658], ["O", 0.372, 0.179, 0.9056], ["La", 0.4913, 0.0145, 0.6972], ["O", 0.2981, 0.6231, 0.1918], ["Hf", 0.3113, 0.7793, 0.7997], ["O", 0.5323, 0.0273, 0.2051], ["La", 0.0196, 0.7661, 0.4352], ["O", 0.5935, 0.5823, 0.2753], ["O", 0.333, 0.2107, 0.2744], ["O", 0.3033, 0.6804, 0.9551], ["O", 0.7885, 0.5839, 0.1771], ["O", 0.8949, 0.5743, 0.9314], ["La", 0.9054, 0.2542, 0.7047], ["Hf", 0.0544, 0.242, 0.4653], ["La", 0.2761, 0.4186, 0.2384], ["Hf", 0.8463, 0.5375, 0.569], ["O", 0.8669, 0.7835, 0.2277], ["Hf", 0.7441, 0.6818, 0.3346], ["O", 0.6025, 0.3299, 0.8479], ["O", 0.3984, 0.8793, 0.3744], ["O", 0.5274, 0.1372, 0.4072], ["O", 0.0615, 0.1152, 0.7271], ["O", 0.5145, 0.2175, 0.0636], ["Hf", 0.4538, 0.3324, 0.9474], ["O", 0.4566, 0.2164, 0.6683], ["La", 0.7403, 0.9329, 0.1569], ["O", 0.7952, 0.7876, 0.4774]]}, "structure_after_r2scan": {"lattice_angstrom": [[11.375, -0.157, 0.056], [-0.157, 11.506, 0.061], [0.056, 0.061, 11.672]], "sites_fractional": [["O", 0.3642, 0.4062, 0.8108], ["La", 0.4792, 0.6433, 0.097], ["O", 0.9587, 0.3886, 0.5541], ["O", 0.0315, 0.5584, 0.1151], ["La", 0.1737, 0.5016, 0.5703], ["La", 0.3596, 0.2386, 0.4894], ["O", 0.5616, 0.8185, 0.0537], ["La", 0.7412, 0.2225, 0.4109], ["O", 0.1045, 0.0693, 0.1835], ["O", 0.4612, 0.6422, 0.491], ["Hf", 0.6029, 0.2989, 0.6748], ["O", 0.7942, 0.6403, 0.7015], ["O", 0.6481, 0.0146, 0.957], ["O", 0.7521, 0.4123, 0.6742], ["O", 0.1257, 0.3807, 0.3731], ["Hf", 0.9087, 0.6908, 0.0749], ["Hf", 0.6436, 0.8378, 0.8972], ["Hf", 0.334, 0.765, 0.4857], ["O", 0.293, 0.0498, 0.6713], ["Hf", 0.5041, 0.1999, 0.2387], ["O", 0.7963, 0.7887, 0.9717], ["O", 0.5831, 0.9181, 0.5352], ["La", 0.2301, 0.9859, 0.2998], ["Hf", 0.9905, 0.1809, 0.1653], ["O", 0.9043, 0.5979, 0.404], ["O", 0.1515, 0.1032, 0.469], ["O", 0.5661, 0.356, 0.5167], ["O", 0.7577, 0.4138, 0.3496], ["O", 0.8607, 0.0966, 0.0888], ["La", 0.7233, 0.2107, 0.0051], ["La", 0.7985, 0.9649, 0.5616], ["O", 0.8708, 0.3252, 0.8908], ["Hf", 0.9782, 0.4253, 0.9941], ["O", 0.4442, 0.8914, 0.8516], ["O", 0.68, 0.2452, 0.2134], ["O", 0.841, 0.3723, 0.1091], ["O", 0.6365, 0.8132, 0.2943], ["O", 0.9789, 0.8845, 0.6206], ["O", 0.247, 0.617, 0.7434], ["La", 0.9547, 0.4538, 0.2785], ["La", 0.9747, 0.74, 0.7734], ["Hf", 0.5647, 0.9537, 0.3676], ["Hf", 0.1933, 0.7475, 0.1202], ["O", 0.5942, 0.4614, 0.0369], ["O", 0.1138, 0.4241, 0.8743], ["O", 0.3451, 0.4448, 0.0313], ["La", 0.6116, 0.7224, 0.6224], ["O", 0.0749, 0.3227, 0.1042], ["Hf", 0.5268, 0.4968, 0.4188], ["La", 0.2372, 0.2194, 0.7754], ["O", 0.0552, 0.7662, 0.0095], ["O", 0.2951, 0.8863, 0.1126], ["O", 0.9465, 0.236, 0.3201], ["O", 0.0045, 0.6215, 0.6152], ["O", 0.9068, 0.1529, 0.5306], ["O", 0.3938, 0.8023, 0.646], ["O", 0.3548, 0.4349, 0.4352], ["La", 0.7154, 0.5198, 0.8592], ["Hf", 0.6808, 0.4325, 0.1934], ["O", 0.1634, 0.8578, 0.7631], ["O", 0.6875, 0.8898, 0.7352], ["O", 0.6967, 0.1622, 0.655], ["Hf", 0.2615, 0.5161, 0.8877], ["O", 0.5859, 0.6773, 0.8395], ["O", 0.1247, 0.8061, 0.2629], ["O", 0.2034, 0.6537, 0.4519], ["O", 0.195, 0.8802, 0.4989], ["Hf", 0.1349, 0.9871, 0.628], ["La", 0.4372, 0.0057, 0.0218], ["O", 0.7366, 0.0219, 0.3623], ["O", 0.6848, 0.5822, 0.4897], ["O", 0.1832, 0.2997, 0.5917], ["O", 0.507, 0.3811, 0.2693], ["O", 0.3621, 0.1823, 0.9172], ["La", 0.4959, 0.011, 0.69], ["O", 0.2987, 0.6228, 0.189], ["Hf", 0.3085, 0.7788, 0.7973], ["O", 0.5317, 0.0253, 0.2042], ["La", 0.0227, 0.7648, 0.4399], ["O", 0.5945, 0.5818, 0.2732], ["O", 0.3307, 0.2072, 0.2783], ["O", 0.3021, 0.6823, 0.9532], ["O", 0.794, 0.5815, 0.179], ["O", 0.8993, 0.575, 0.9306], ["La", 0.9014, 0.2526, 0.7084], ["Hf", 0.0526, 0.2434, 0.4683], ["La", 0.2764, 0.4163, 0.2377], ["Hf", 0.8468, 0.5363, 0.5682], ["O", 0.8646, 0.7857, 0.2193], ["Hf", 0.7472, 0.684, 0.3308], ["O", 0.6008, 0.3268, 0.8482], ["O", 0.3983, 0.877, 0.3707], ["O", 0.5273, 0.1337, 0.4052], ["O", 0.0594, 0.1172, 0.7222], ["O", 0.5136, 0.216, 0.0657], ["Hf", 0.4534, 0.3321, 0.9512], ["O", 0.4481, 0.2153, 0.6737], ["La", 0.7405, 0.9316, 0.1504], ["O", 0.8003, 0.7887, 0.4705]]}, "run_times": ["r²SCAN and HSE06 on the channel's crystal in our DFT code (8 atoms): 46 s on 16 vCPUs (Intel Xeon).", "melt, quench and vibrations of the glass with PET-MAD, 6 runs (99 atoms): 818 to 2,254 s each on 4 vCPUs (AMD EPYC, Intel Xeon).", "r²SCAN relaxation of the glass in our DFT code, 6 runs (99 atoms): 129 to 934 s each on 16 vCPUs (AMD EPYC, Intel Xeon).", "levels of the glass in our DFT code, once with HSE06 and twice with dielectric-dependent PBE0, 6 runs (99 atoms): 466 to 1,230 s each on 16 vCPUs (AMD EPYC, Intel Xeon).", "melt and quench of the insulator on the channel with PET-MAD, 10 runs (221 atoms): 683 to 1,491 s each on 16 vCPUs (AMD EPYC, Intel Xeon).", "r²SCAN relaxation of the stack in our DFT code, 10 runs (221 atoms): 325 to 814 s each on 16 vCPUs (AMD EPYC, Intel Xeon)."]}